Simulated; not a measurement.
{"formula": "K10Se4S", "space_group": "I4/m", "property": "spin–orbit splittings at the band edges", "method": {"name": "r²SCAN with spin–orbit coupling", "program": "dft", "known_error": "In our tests on 11 semiconductors with no atom heavier than tellurium, r²SCAN's split-off energies were typically 5% under the measured ones (in Carrier and Wei, arXiv:cond-mat/0403409), while its gaps are usually too narrow, and its spin splittings have had only one test against measurement (Sakano et al., arXiv:1205.3005)."}, "notes": ["The bands, and so the gap, were made self-consistent with spin–orbit coupling, with no atom moved.", "The crystal has an inversion, which with time reversal keeps every level twofold, so no band's spins are split.", "Coordinates of k are in the reciprocal axes of the conventional cell.", "The remaining notes are on the crystal's structure and ground state.", "The gap in r²SCAN+rVV10 is typically 20 to 30% too narrow, by our tests."], "structure": {"cell": {"a": 11.974, "c": 7.575}, "sites": [["K", "4d", 0, 0.5, 0.25], ["K", "16i", 0.0985, 0.1965, 0.2453], ["Se", "8h", 0.2012, 0.3997, 0], ["S", "2a", 0, 0, 0]], "relaxed_in": "r²SCAN+rVV10", "starting_structure": "a calculated one from the Alexandria database"}, "values": {"r²SCAN_gap_without_the_coupling_eV": 2.62, "r²SCAN_gap_with_the_coupling_eV": 2.54, "valence_top_at": "zone-boundary point k = (1, 0, 0)", "conduction_bottom_at": "Γ", "valence_spin_splitting_meV": 0, "valence_spin_splitting_coefficient_α_eV_Å": 0, "conduction_spin_splitting_meV": 0, "conduction_spin_splitting_coefficient_α_eV_Å": 0}, "ground_state": {"method": "r²SCAN+rVV10", "program": "dft", "energy_above_hull_meV_per_atom": 1, "magnetic_order": "none"}, "notes_on_the_results": {"notes": ["Without the coupling, neither edge is a threefold level that lies clear of the other bands, so no split-off energy is given."]}, "run_times": {"this_property": ["r²SCAN single point, 2 runs (15 atoms): 13 s (3×3×3 k-mesh) and 31 s (96 k-points) on 4 vCPUs (Intel Xeon).", "r²SCAN single point with band energies (15 atoms, 3×3×3 k-mesh, bands at 26 k-points): 17 s on 16 vCPUs (Intel Xeon).", "r²SCAN single point with band energies (15 atoms, 3×3×3 k-mesh, bands at 12 k-points): 19 s on 4 vCPUs (Intel Xeon).", "r²SCAN+SOC single point with band energies (15 atoms, 3×3×3 k-mesh, with a search for the band edges over many further k-points): 18 s on 16 vCPUs (Intel Xeon).", "Together these used 14 vCPU-minutes."]}}